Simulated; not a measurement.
{"formula": "Cr2Te3", "space_group": "P-31c", "property": "orbital make-up of the electronic states", "method": {"name": "r²SCAN, with Löwdin's projections of the states", "program": "our DFT code", "known_error": "In our tests on 61 crystals, our DFT code and VASP agreed within 0.05 eV on a centre and 1 point on a share nine times in ten, but another choice of orbitals often changes a share by 10 to 60% of itself, and typically moves a centre by 0.1 eV, or by 0.3 for an early metal's d and 0.7 for a metal's p."}, "notes": ["Our DFT code projects the states on free atoms' orbitals, made orthogonal by Löwdin's method, and our own script averages over energy, so counts and shares are approximate.", "A shell's centre is the mean energy of the middle 80% of its filled states, over all its element's atoms, and its marks are the means around their 10% and 90% points. Its count includes its share of the bonds, so a formally empty shell has one too.", "Energies are from the Fermi level, and states are counted down to −17 eV. A shell may have gaps between its marks, so its centre is a mean and needn't be a level. Weight in a distant band can pull a mark far out, and the centre too.", "Densities of states are of both spins, and are converged to about 5%, except beside narrow peaks and in dips. Those at the Fermi level are averaged over about 0.1 eV, so beside a steep edge they take in its tail.", "The rest of the states lies in shells that aren't named, such as most elements' outer s, or in no orbital, as between the atoms. Most metals' empty p shells aren't projected on, so their neighbours' counts and shares take in part of that weight.", "These states are calculated without spin–orbit coupling, which would split Te 5p.", "The remaining notes are on the crystal's structure and ground state.", "r²SCAN can give a metal moments that are too large, or that the real one lacks, and can choose the wrong order.", "r²SCAN's large moments on Cr made several metals' volumes over 5% too large in our tests."], "caution": "The crystal's structure or ground state is in some doubt; see the notes after the results.", "values": {"filled_shells": {"Cr 3d": {"electrons_per_atom": 4.9, "centre_eV": -2.23, "lower_mark_eV": -4.2, "upper_mark_eV": -1.1}, "Te 5s": {"electrons_per_atom": 1.8, "centre_eV": -11.28, "lower_mark_eV": -12.1, "upper_mark_eV": -8.8}, "Te 5p": {"electrons_per_atom": 4.4, "centre_eV": -2.9, "lower_mark_eV": -4.8, "upper_mark_eV": -1.0}}, "states_at_the_fermi_level_per_eV_per_atom": 0.23, "mean_states_per_eV_per_atom_in_ranges_from_the_fermi_level": {"−1.5 to 0 eV": 0.61, "−0.3 to 0 eV": 0.18, "0 to 0.3 eV": 0.27, "0 to 1.5 eV": 0.34}, "shares_at_the_fermi_level_percent": {"Te 5p": 49, "Cr 3d": 42, "Te 5s": 5, "the rest": 4}, "states_at_the_fermi_level_per_eV_per_atom_of_its_element": {"Cr 3d": 0.24, "Te 5s": 0.018, "Te 5p": 0.19}}, "structure": {"cell": {"a": 6.898, "c": 12.491}, "sites": [["Cr", "2b", 0, 0, 0], ["Cr", "2c", "1/3", "2/3", 0.25], ["Cr", "4f", "1/3", "2/3", -0.0086], ["Te", "12i", -0.0079, 0.3289, 0.6208]], "relaxed_in": "r²SCAN", "starting_structure": "a measured one from the Crystallography Open Database"}, "ground_state": {"method": "r²SCAN", "program": "our DFT code", "energy_above_hull_meV_per_atom": 0, "magnetic_order": "ferromagnetic"}, "notes_on_the_results": {"notes": ["Within 1.5 eV of the Fermi level the density of states, per eV and atom and averaged over about 0.1 eV, is highest (1.28) at the lower end of that range. Within 1.5 eV of the Fermi level it is lowest (0.16) at −0.15 eV.", "The remaining notes are on the crystal's structure and ground state.", "Its volume ends 6% larger than in the measured structure from which it began, which is beyond the usual error."]}, "run_times": {"this_property": ["Our DFT code, r²SCAN single point with density of states (20 atoms, 108 k-points, 726-point k-mesh for the density of states, spin-polarised): 1.8 min on 16 vCPUs (AMD EPYC)."]}}